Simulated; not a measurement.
{"series": "A molecule breaks one of a surface atom's bonds (the proton's relay: H₂O; the surface: Ge(100)-(2×1), with one SH and one H on each dimer, and every SH on the same side of the row; the site: 2; the bond: to SH; the atom's end groups: (SH); the atom's bonds to the solid: 3)", "what_changes": "the etchant", "about": "These values are gathered from the members' own records, and the series may have further members that aren't given here. A pair of members is compared in the methods that have both. The methods disagree on it if two put it in opposite orders, each by more than any stated margin, and it's otherwise too close to tell if one is within that margin. Signs are counted likewise. A percentage is null where the mean size is within the margin. Agreement between methods doesn't show that they're right.", "quantities": [{"quantity": "the barrier from the lowest earlier minimum on the surface to the saddle, in eV", "methods_and_checks": ["Plane-wave PAW DFT on slabs in the DFT code, with no zero-point terms. A learned potential proposed the structures, r²SCAN+rVV10 converged them, and any other method is a single point on those. Where 17 saddles from the same search were set against experiments, mostly for small molecules on silicon and metals, r²SCAN+rVV10's energy from the gas was off by 0.38 eV on average (70% of their mean size), and too low in 16. Against seven measured activation energies of eliminations from silanes, halodisilanes and germanes in the gas, r²SCAN+rVV10 with zero-point terms was off by 0.18 eV on average (8%), and missed our mark on the changes between like reactions (0.28 eV off, or about 100% of their mean size). On those molecules ωB97M-V (7%) and CCSD(T) (5%) met our marks. The highest step of one atom's removal didn't predict the measured activation energies of eight whole etches of Si and SiO₂, and missed our mark. Three of those, all by halogens or their atoms, had a stage for which no path to a stable product was found, and the other five were off by 0.8 eV on average (about 80%). RPBE has no dispersion term, so can put a state that dispersion binds, as it does a large adsorbed molecule, far too high. The methods' agreement is therefore also counted without it. A value “on a cluster” is a hybrid's on the slab, corrected to the named method on a cluster that is cut from it, and so isn't independent of that hybrid's."], "members": [{"member": "HF", "note": "It counts from an adsorbed form off the path, in which one gas lies 5.3 Å from the nearest of the surface's reacting atoms, and 0.17 eV of it in r²SCAN+rVV10 is only the rise from there to the path's start.", "r²SCAN+rVV10": 1.09, "CCSD(T) on a cluster": 1.5, "HSE06-D3(BJ)": 1.22, "rev-vdW-DF2": 1.01, "RPBE": 1.21, "ωB97M-V": 1.35}, {"member": "H₂O", "note": "It counts from an adsorbed form off the path, in which one gas lies 5.4 Å from the nearest of the surface's reacting atoms, and 0.26 eV of it in r²SCAN+rVV10 is only the rise from there to the path's start.", "r²SCAN+rVV10": 1.32, "CCSD(T) on a cluster": 1.63, "HSE06-D3(BJ)": 1.36, "rev-vdW-DF2": 1.23, "RPBE": 1.44, "ωB97M-V": 1.57}], "agreement": {"margin": 0.03, "all methods but CCSD(T) on a cluster and RPBE": {"on_each_member's_sign": {"agree": 2, "disagree": 0}, "on_each_pair's_order": {"agree": 1, "disagree": 0}}, "all methods": {"on_each_member's_sign": {"agree": 2, "disagree": 0}, "on_each_pair's_order": {"agree": 1, "disagree": 0}}, "HSE06-D3(BJ) against r²SCAN+rVV10": {"on_each_member's_sign": {"agree": 2, "disagree": 0}, "on_each_pair's_order": {"agree": 1, "disagree": 0}, "mean_difference": 0.085, "mean_absolute_difference_as_percent_of_the_mean_size": 7.1, "mean_absolute_difference_in_changes_between_members_as_percent_of_their_mean_size": 39.1}, "rev-vdW-DF2 against r²SCAN+rVV10": {"on_each_member's_sign": {"agree": 2, "disagree": 0}, "on_each_pair's_order": {"agree": 1, "disagree": 0}, "mean_difference": -0.085, "mean_absolute_difference_as_percent_of_the_mean_size": 7.1, "mean_absolute_difference_in_changes_between_members_as_percent_of_their_mean_size": 4.3}, "ωB97M-V against r²SCAN+rVV10": {"on_each_member's_sign": {"agree": 2, "disagree": 0}, "on_each_pair's_order": {"agree": 1, "disagree": 0}, "mean_difference": 0.255, "mean_absolute_difference_as_percent_of_the_mean_size": 21.2, "mean_absolute_difference_in_changes_between_members_as_percent_of_their_mean_size": 4.3}, "CCSD(T) on a cluster against r²SCAN+rVV10": {"on_each_member's_sign": {"agree": 2, "disagree": 0}, "on_each_pair's_order": {"agree": 1, "disagree": 0}, "mean_difference": 0.36, "mean_absolute_difference_as_percent_of_the_mean_size": 29.9, "mean_absolute_difference_in_changes_between_members_as_percent_of_their_mean_size": 43.5}, "RPBE against r²SCAN+rVV10": {"on_each_member's_sign": {"agree": 2, "disagree": 0}, "on_each_pair's_order": {"agree": 1, "disagree": 0}, "mean_difference": 0.12, "mean_absolute_difference_as_percent_of_the_mean_size": 10.0, "mean_absolute_difference_in_changes_between_members_as_percent_of_their_mean_size": 0.0}}}, {"quantity": "the largest rise on the whole way from the reactants to the products, any desorption included, in eV", "methods_and_checks": ["Plane-wave PAW DFT on slabs in the DFT code, with no zero-point terms. A learned potential proposed the structures, r²SCAN+rVV10 converged them, and any other method is a single point on those. Where 17 saddles from the same search were set against experiments, mostly for small molecules on silicon and metals, r²SCAN+rVV10's energy from the gas was off by 0.38 eV on average (70% of their mean size), and too low in 16. Against seven measured activation energies of eliminations from silanes, halodisilanes and germanes in the gas, r²SCAN+rVV10 with zero-point terms was off by 0.18 eV on average (8%), and missed our mark on the changes between like reactions (0.28 eV off, or about 100% of their mean size). On those molecules ωB97M-V (7%) and CCSD(T) (5%) met our marks. The highest step of one atom's removal didn't predict the measured activation energies of eight whole etches of Si and SiO₂, and missed our mark. Three of those, all by halogens or their atoms, had a stage for which no path to a stable product was found, and the other five were off by 0.8 eV on average (about 80%). RPBE has no dispersion term, so can put a state that dispersion binds, as it does a large adsorbed molecule, far too high. The methods' agreement is therefore also counted without it. A value “on a cluster” is a hybrid's on the slab, corrected to the named method on a cluster that is cut from it, and so isn't independent of that hybrid's."], "members": [{"member": "HF", "note": "It counts from an adsorbed form off the path, in which one gas lies 5.3 Å from the nearest of the surface's reacting atoms, and 0.17 eV of it in r²SCAN+rVV10 is only the rise from there to the path's start. It includes the relay's own desorption.", "r²SCAN+rVV10": 1.35, "CCSD(T) on a cluster": 1.5, "HSE06-D3(BJ)": 1.46, "rev-vdW-DF2": 1.25, "RPBE": 1.21, "ωB97M-V": 1.35}, {"member": "H₂O", "note": "It counts from an adsorbed form off the path, in which one gas lies 5.4 Å from the nearest of the surface's reacting atoms, and 0.26 eV of it in r²SCAN+rVV10 is only the rise from there to the path's start. It includes the relay's own desorption.", "r²SCAN+rVV10": 1.53, "CCSD(T) on a cluster": 1.63, "HSE06-D3(BJ)": 1.59, "rev-vdW-DF2": 1.41, "RPBE": 1.44, "ωB97M-V": 1.57}], "agreement": {"margin": 0.03, "all methods but CCSD(T) on a cluster and RPBE": {"on_each_member's_sign": {"agree": 2, "disagree": 0}, "on_each_pair's_order": {"agree": 1, "disagree": 0}}, "all methods": {"on_each_member's_sign": {"agree": 2, "disagree": 0}, "on_each_pair's_order": {"agree": 1, "disagree": 0}}, "HSE06-D3(BJ) against r²SCAN+rVV10": {"on_each_member's_sign": {"agree": 2, "disagree": 0}, "on_each_pair's_order": {"agree": 1, "disagree": 0}, "mean_difference": 0.085, "mean_absolute_difference_as_percent_of_the_mean_size": 5.9, "mean_absolute_difference_in_changes_between_members_as_percent_of_their_mean_size": 27.8}, "rev-vdW-DF2 against r²SCAN+rVV10": {"on_each_member's_sign": {"agree": 2, "disagree": 0}, "on_each_pair's_order": {"agree": 1, "disagree": 0}, "mean_difference": -0.11, "mean_absolute_difference_as_percent_of_the_mean_size": 7.6, "mean_absolute_difference_in_changes_between_members_as_percent_of_their_mean_size": 11.1}, "ωB97M-V against r²SCAN+rVV10": {"on_each_member's_sign": {"agree": 2, "disagree": 0}, "on_each_pair's_order": {"agree": 1, "disagree": 0}, "mean_difference": 0.02, "mean_absolute_difference_as_percent_of_the_mean_size": 1.4, "mean_absolute_difference_in_changes_between_members_as_percent_of_their_mean_size": 22.2}, "CCSD(T) on a cluster against r²SCAN+rVV10": {"on_each_member's_sign": {"agree": 2, "disagree": 0}, "on_each_pair's_order": {"agree": 1, "disagree": 0}, "mean_difference": 0.125, "mean_absolute_difference_as_percent_of_the_mean_size": 8.7, "mean_absolute_difference_in_changes_between_members_as_percent_of_their_mean_size": 27.8}, "RPBE against r²SCAN+rVV10": {"on_each_member's_sign": {"agree": 2, "disagree": 0}, "on_each_pair's_order": {"agree": 1, "disagree": 0}, "mean_difference": -0.115, "mean_absolute_difference_as_percent_of_the_mean_size": 8.0, "mean_absolute_difference_in_changes_between_members_as_percent_of_their_mean_size": 27.8}}}, {"quantity": "the saddle's energy from the gas, in eV", "methods_and_checks": ["Plane-wave PAW DFT on slabs in the DFT code, with no zero-point terms. A learned potential proposed the structures, r²SCAN+rVV10 converged them, and any other method is a single point on those. Where 17 saddles from the same search were set against experiments, mostly for small molecules on silicon and metals, r²SCAN+rVV10's energy from the gas was off by 0.38 eV on average (70% of their mean size), and too low in 16. Against seven measured activation energies of eliminations from silanes, halodisilanes and germanes in the gas, r²SCAN+rVV10 with zero-point terms was off by 0.18 eV on average (8%), and missed our mark on the changes between like reactions (0.28 eV off, or about 100% of their mean size). On those molecules ωB97M-V (7%) and CCSD(T) (5%) met our marks. The highest step of one atom's removal didn't predict the measured activation energies of eight whole etches of Si and SiO₂, and missed our mark. Three of those, all by halogens or their atoms, had a stage for which no path to a stable product was found, and the other five were off by 0.8 eV on average (about 80%). RPBE has no dispersion term, so can put a state that dispersion binds, as it does a large adsorbed molecule, far too high. The methods' agreement is therefore also counted without it. A value “on a cluster” is a hybrid's on the slab, corrected to the named method on a cluster that is cut from it, and so isn't independent of that hybrid's."], "members": [{"member": "HF", "r²SCAN+rVV10": -0.07, "CCSD(T) on a cluster": 0.49, "HSE06-D3(BJ)": 0.17, "rev-vdW-DF2": -0.02, "RPBE": 0.82, "ωB97M-V": 0.29}, {"member": "H₂O", "r²SCAN+rVV10": 0.25, "CCSD(T) on a cluster": 0.65, "HSE06-D3(BJ)": 0.39, "rev-vdW-DF2": 0.31, "RPBE": 1.27, "ωB97M-V": 0.55}], "agreement": {"margin": 0.03, "all methods but CCSD(T) on a cluster and RPBE": {"on_each_member's_sign": {"agree": 1, "disagree": 1}, "on_each_pair's_order": {"agree": 1, "disagree": 0}}, "all methods": {"on_each_member's_sign": {"agree": 1, "disagree": 1}, "on_each_pair's_order": {"agree": 1, "disagree": 0}}, "HSE06-D3(BJ) against r²SCAN+rVV10": {"on_each_member's_sign": {"agree": 1, "disagree": 1}, "on_each_pair's_order": {"agree": 1, "disagree": 0}, "mean_difference": 0.19, "mean_absolute_difference_as_percent_of_the_mean_size": 118.8, "mean_absolute_difference_in_changes_between_members_as_percent_of_their_mean_size": 31.2}, "rev-vdW-DF2 against r²SCAN+rVV10": {"on_each_member's_sign": {"agree": 1, "disagree": 0, "too_close_to_tell": 1}, "on_each_pair's_order": {"agree": 1, "disagree": 0}, "mean_difference": 0.055, "mean_absolute_difference_as_percent_of_the_mean_size": 34.4, "mean_absolute_difference_in_changes_between_members_as_percent_of_their_mean_size": 3.1}, "ωB97M-V against r²SCAN+rVV10": {"on_each_member's_sign": {"agree": 1, "disagree": 1}, "on_each_pair's_order": {"agree": 1, "disagree": 0}, "mean_difference": 0.33, "mean_absolute_difference_as_percent_of_the_mean_size": 206.2, "mean_absolute_difference_in_changes_between_members_as_percent_of_their_mean_size": 18.7}, "CCSD(T) on a cluster against r²SCAN+rVV10": {"on_each_member's_sign": {"agree": 1, "disagree": 1}, "on_each_pair's_order": {"agree": 1, "disagree": 0}, "mean_difference": 0.48, "mean_absolute_difference_as_percent_of_the_mean_size": 300.0, "mean_absolute_difference_in_changes_between_members_as_percent_of_their_mean_size": 50.0}, "RPBE against r²SCAN+rVV10": {"on_each_member's_sign": {"agree": 1, "disagree": 1}, "on_each_pair's_order": {"agree": 1, "disagree": 0}, "mean_difference": 0.955, "mean_absolute_difference_as_percent_of_the_mean_size": 596.9, "mean_absolute_difference_in_changes_between_members_as_percent_of_their_mean_size": 40.6}}}, {"quantity": "the adsorption energy, in eV", "methods_and_checks": ["Plane-wave PAW DFT on slabs in the DFT code, with no zero-point terms. A learned potential proposed the structures, r²SCAN+rVV10 converged them, and any other method is a single point on those. Where 17 saddles from the same search were set against experiments, mostly for small molecules on silicon and metals, r²SCAN+rVV10's energy from the gas was off by 0.38 eV on average (70% of their mean size), and too low in 16. Against seven measured activation energies of eliminations from silanes, halodisilanes and germanes in the gas, r²SCAN+rVV10 with zero-point terms was off by 0.18 eV on average (8%), and missed our mark on the changes between like reactions (0.28 eV off, or about 100% of their mean size). On those molecules ωB97M-V (7%) and CCSD(T) (5%) met our marks. The highest step of one atom's removal didn't predict the measured activation energies of eight whole etches of Si and SiO₂, and missed our mark. Three of those, all by halogens or their atoms, had a stage for which no path to a stable product was found, and the other five were off by 0.8 eV on average (about 80%). RPBE has no dispersion term, so can put a state that dispersion binds, as it does a large adsorbed molecule, far too high. The methods' agreement is therefore also counted without it. A value “on a cluster” is a hybrid's on the slab, corrected to the named method on a cluster that is cut from it, and so isn't independent of that hybrid's."], "members": [{"member": "HF", "r²SCAN+rVV10": -1.16, "CCSD(T) on a cluster": -1.01, "HSE06-D3(BJ)": -1.05, "rev-vdW-DF2": -1.03, "RPBE": -0.39, "ωB97M-V": -1.06}, {"member": "H₂O", "r²SCAN+rVV10": -1.07, "CCSD(T) on a cluster": -0.98, "HSE06-D3(BJ)": -0.96, "rev-vdW-DF2": -0.93, "RPBE": -0.17, "ωB97M-V": -1.01}], "agreement": {"margin": 0.03, "all methods but CCSD(T) on a cluster and RPBE": {"on_each_member's_sign": {"agree": 2, "disagree": 0}, "on_each_pair's_order": {"agree": 1, "disagree": 0}}, "all methods": {"on_each_member's_sign": {"agree": 2, "disagree": 0}, "on_each_pair's_order": {"agree": 0, "disagree": 0, "too_close_to_tell": 1}}, "HSE06-D3(BJ) against r²SCAN+rVV10": {"on_each_member's_sign": {"agree": 2, "disagree": 0}, "on_each_pair's_order": {"agree": 1, "disagree": 0}, "mean_difference": 0.11, "mean_absolute_difference_as_percent_of_the_mean_size": 9.9, "mean_absolute_difference_in_changes_between_members_as_percent_of_their_mean_size": 0.0}, "rev-vdW-DF2 against r²SCAN+rVV10": {"on_each_member's_sign": {"agree": 2, "disagree": 0}, "on_each_pair's_order": {"agree": 1, "disagree": 0}, "mean_difference": 0.135, "mean_absolute_difference_as_percent_of_the_mean_size": 12.1, "mean_absolute_difference_in_changes_between_members_as_percent_of_their_mean_size": 11.1}, "ωB97M-V against r²SCAN+rVV10": {"on_each_member's_sign": {"agree": 2, "disagree": 0}, "on_each_pair's_order": {"agree": 1, "disagree": 0}, "mean_difference": 0.08, "mean_absolute_difference_as_percent_of_the_mean_size": 7.2, "mean_absolute_difference_in_changes_between_members_as_percent_of_their_mean_size": 44.4}, "CCSD(T) on a cluster against r²SCAN+rVV10": {"on_each_member's_sign": {"agree": 2, "disagree": 0}, "on_each_pair's_order": {"agree": 0, "disagree": 0, "too_close_to_tell": 1}, "mean_difference": 0.12, "mean_absolute_difference_as_percent_of_the_mean_size": 10.8, "mean_absolute_difference_in_changes_between_members_as_percent_of_their_mean_size": 66.7}, "RPBE against r²SCAN+rVV10": {"on_each_member's_sign": {"agree": 2, "disagree": 0}, "on_each_pair's_order": {"agree": 1, "disagree": 0}, "mean_difference": 0.835, "mean_absolute_difference_as_percent_of_the_mean_size": 74.9, "mean_absolute_difference_in_changes_between_members_as_percent_of_their_mean_size": 144.4}}}, {"quantity": "the reaction energy, in eV", "methods_and_checks": ["Plane-wave PAW DFT on slabs in the DFT code, with no zero-point terms. A learned potential proposed the structures, r²SCAN+rVV10 converged them, and any other method is a single point on those. Where 17 saddles from the same search were set against experiments, mostly for small molecules on silicon and metals, r²SCAN+rVV10's energy from the gas was off by 0.38 eV on average (70% of their mean size), and too low in 16. Against seven measured activation energies of eliminations from silanes, halodisilanes and germanes in the gas, r²SCAN+rVV10 with zero-point terms was off by 0.18 eV on average (8%), and missed our mark on the changes between like reactions (0.28 eV off, or about 100% of their mean size). On those molecules ωB97M-V (7%) and CCSD(T) (5%) met our marks. The highest step of one atom's removal didn't predict the measured activation energies of eight whole etches of Si and SiO₂, and missed our mark. Three of those, all by halogens or their atoms, had a stage for which no path to a stable product was found, and the other five were off by 0.8 eV on average (about 80%). RPBE has no dispersion term, so can put a state that dispersion binds, as it does a large adsorbed molecule, far too high. The methods' agreement is therefore also counted without it. A value “on a cluster” is a hybrid's on the slab, corrected to the named method on a cluster that is cut from it, and so isn't independent of that hybrid's."], "members": [{"member": "HF", "note": "It's to the lowest product found. The path's own is +0.19 eV in r²SCAN+rVV10.", "r²SCAN+rVV10": 0.12, "CCSD(T) on a cluster": 0.22, "HSE06-D3(BJ)": 0.34, "rev-vdW-DF2": 0.15, "RPBE": -0.04, "ωB97M-V": 0.14}, {"member": "H₂O", "note": "It's to the lowest product found. The path's own is +0.46 eV in r²SCAN+rVV10.", "r²SCAN+rVV10": 0.4, "CCSD(T) on a cluster": 0.41, "HSE06-D3(BJ)": 0.57, "rev-vdW-DF2": 0.42, "RPBE": 0.31, "ωB97M-V": 0.4}], "agreement": {"margin": 0.03, "all methods but CCSD(T) on a cluster and RPBE": {"on_each_member's_sign": {"agree": 2, "disagree": 0}, "on_each_pair's_order": {"agree": 1, "disagree": 0}}, "all methods": {"on_each_member's_sign": {"agree": 1, "disagree": 1}, "on_each_pair's_order": {"agree": 1, "disagree": 0}}, "HSE06-D3(BJ) against r²SCAN+rVV10": {"on_each_member's_sign": {"agree": 2, "disagree": 0}, "on_each_pair's_order": {"agree": 1, "disagree": 0}, "mean_difference": 0.195, "mean_absolute_difference_as_percent_of_the_mean_size": 75.0, "mean_absolute_difference_in_changes_between_members_as_percent_of_their_mean_size": 17.9}, "rev-vdW-DF2 against r²SCAN+rVV10": {"on_each_member's_sign": {"agree": 2, "disagree": 0}, "on_each_pair's_order": {"agree": 1, "disagree": 0}, "mean_difference": 0.025, "mean_absolute_difference_as_percent_of_the_mean_size": 9.6, "mean_absolute_difference_in_changes_between_members_as_percent_of_their_mean_size": 3.6}, "ωB97M-V against r²SCAN+rVV10": {"on_each_member's_sign": {"agree": 2, "disagree": 0}, "on_each_pair's_order": {"agree": 1, "disagree": 0}, "mean_difference": 0.01, "mean_absolute_difference_as_percent_of_the_mean_size": 3.8, "mean_absolute_difference_in_changes_between_members_as_percent_of_their_mean_size": 7.1}, "CCSD(T) on a cluster against r²SCAN+rVV10": {"on_each_member's_sign": {"agree": 2, "disagree": 0}, "on_each_pair's_order": {"agree": 1, "disagree": 0}, "mean_difference": 0.055, "mean_absolute_difference_as_percent_of_the_mean_size": 21.2, "mean_absolute_difference_in_changes_between_members_as_percent_of_their_mean_size": 32.1}, "RPBE against r²SCAN+rVV10": {"on_each_member's_sign": {"agree": 1, "disagree": 1}, "on_each_pair's_order": {"agree": 1, "disagree": 0}, "mean_difference": -0.125, "mean_absolute_difference_as_percent_of_the_mean_size": 48.1, "mean_absolute_difference_in_changes_between_members_as_percent_of_their_mean_size": 25.0}}}]}